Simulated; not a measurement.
{"formula": "KHBr", "space_group": "C2/m", "property": "refractive index and optical absorption", "method": {"name": "r²SCAN+rVV10 by independent particles, moved to HSE06's gap, without excitons, local fields, phonons or spin–orbit coupling", "program": "dft", "known_error": "In our tests on 54 crystals with direct gaps over 1.2 eV, it missed the refractive index measured below the gap by 3% on average, while Abbe numbers were about a quarter too high, and absorption near the edge was often only half the measured."}, "notes": ["The onsets rest on HSE06's gap, which is too narrow in such halides, and leave out excitons, which lower a real edge and so take back part of that error. In our tests on five, that gap lay from 1.5 eV under the measured edge of absorption to 0.3 above it.", "The remaining notes are on the crystal's structure and ground state.", "The gap in r²SCAN+rVV10 is typically 20 to 30% too narrow, by our tests."], "caution": "Some of these results are doubtful; see the notes after them.", "structure": {"cell": {"a": 8.694, "b": 6.055, "c": 6.513, "beta": 87.79}, "sites": [["K", "4i", 0.1909, 0, 0.2459], ["H", "4i", 0.4716, 0, 0.9582], ["Br", "4i", 0.1803, 0, 0.7441]], "relaxed_in": "r²SCAN+rVV10", "starting_structure": "a calculated one from the Alexandria database"}, "values": {"refractive_index_at_long_wavelengths": 1.54, "electronic_permittivity": 2.38, "refractive_index_at_589_nm": 1.56, "refractive_index_at_589_nm_by_polarisation": {"at 46° from c": 1.55, "along b": 1.55, "at 44° from a": 1.58}, "birefringence_at_long_wavelengths": 0.032, "birefringence_at_589_nm": 0.034, "abbe_number": 39, "onset_of_direct_absorption_at_1_per_μm_eV": 6.21, "onset_above_band_gap_eV": 0.01, "onset_of_direct_absorption_at_10_per_μm_eV": 6.45, "direct_absorption_at_589_nm_per_μm": 0, "efficiency_of_an_ideal_solar_cell_0.5_μm_thick_by_direct_absorption_percent": 0.0}, "ground_state": {"method": "r²SCAN+rVV10", "program": "dft", "energy_above_hull_meV_per_atom": 45, "magnetic_order": "none"}, "notes_on_the_results": {"notes": ["Every transition is moved up by 0.69 eV, which makes the least direct gap 6.20 eV, as in HSE06. That is also its band gap.", "The transition across r²SCAN+rVV10's least direct gap, at Γ, is allowed: its Kane energy 2|p|²/m is 1.88 eV, as a mean over polarisations.", "Some polarisation reaches 1 per μm at 6.20 eV, and at 6.42 eV all of them do, a spread of 0.22 eV. The first polarisation lies at 18° from c and the last along b, 90° apart.", "Up to 13 eV, the mean ε₂, smoothed by 0.1 eV, has peaks of 2.0 at 7.2 eV, 3.3 at 8.5 eV and 2.7 at 10.2 eV.", "Spin–orbit coupling, which is left out, narrows the band gap by 0.08 eV, and may move the onsets by as much."]}, "run_times": {"this_property": ["HSE06 single point with band energies (6 atoms, 36 k-points, bands at 3 k-points): 7 s on 16 vCPUs (Intel Xeon).", "r²SCAN+rVV10 single point with independent-particle optics (6 atoms, 120 k-points, 60-point k-mesh for the optics, 51 bands, k·p interpolation between the k-points): 22 s on 4 vCPUs (Intel Xeon).", "r²SCAN+rVV10 single point with independent-particle optics (6 atoms, 120 k-points, 1 k-point for the optics, 20 empty bands): 12 s on 4 vCPUs (Intel Xeon).", "Together these used 4.1 vCPU-minutes."]}}